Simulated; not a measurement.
{"formula": "Cs3Sc2NpSe6", "space_group": "C2/m", "property": "magnetic ground state among collinear orders", "method": {"name": "r²SCAN+rVV10", "program": "dft", "known_error": "On compounds of Ce, Yb and the actinides in our tests, it told rightly whether a magnet has a net moment or is an antiferromagnet in 29 of 41, and gave moments to 30 of 43 that have no magnetic order."}, "notes": ["The moments are spins alone, and a site's is that within a sphere whose radius is about 0.4 of its atom's shortest bond.", "The values with spin–orbit coupling rest on a further run, with no atom moved and the spins started along c. All the others leave it out. A small change in an actinide's spin doesn't show that the coupling matters little.", "A partly filled 5f shell has several states in r²SCAN, and a calculation can end in one that is up to 0.1 eV per atom above the lowest, with another gap and another ranking of the magnetic orders.", "The moments on neptunium are the spins alone, without the orbital moment, which opposes the spin and is usually as large or larger. The real moments on neptunium, and their order, may be quite different, or they may vanish.", "The fillings of the 5f orbitals in these states weren't compared, so some of the difference between them may not be a coupling of the spins.", "r²SCAN puts the filled 5f levels of neptunium too high and the empty ones too low, so the real gap may be much wider than r²SCAN's.", "With spin–orbit coupling a gap in r²SCAN+rVV10 is usually too narrow, so it needn't be nearer the real one than the gap without."], "caution": "Some of these results are doubtful; see the notes after them.", "structure": {"cell": {"a": 7.146, "b": 12.371, "c": 8.607, "beta": 106.05}, "sites": [["Cs", "2a", 0, 0, 0], ["Cs", "4g", 0, 0.3373, 0], ["Sc", "4h", 0, 0.1668, 0.5], ["Np", "2d", 0, 0.5, 0.5], ["Se", "4i", 0.2084, 0, 0.6804], ["Se", "8j", 0.2369, 0.3242, 0.6824]], "relaxed_in": "r²SCAN+rVV10", "starting_structure": "a calculated one from the Alexandria database"}, "values": {"magnetic_order": "antiferromagnetic", "kind_of_order_is_decided_in_this_method": true, "net_moment_μB_per_formula_unit": 0.0, "site_moments_μB": {"Np": [3.7, -3.7]}, "with_spin_orbit": {"sizes_of_spin_moments_μB": {"Np": 3.55}}, "without_it_on_the_same_k_points": {"sizes_of_spin_moments_μB": {"Np": 3.7}}, "list_of_orders": [{"order": "the ground state's order (spins opposed in all of the Np–Np pairs at 7.13 Å, half at 7.15 Å and none at 8.61 Å)", "energy_meV_per_magnetic_atom": -185}, {"order": "spins opposed in all of the Np–Np pairs at 7.13 Å, half at 7.15 Å and all at 8.61 Å", "energy_meV_per_magnetic_atom": -185}, {"order": "spins opposed in none of the Np–Np pairs at 7.13 Å, all at 7.15 Å and all at 8.61 Å", "energy_meV_per_magnetic_atom": -184}, {"order": "spins opposed in none of the Np–Np pairs at 7.13 Å, all at 7.15 Å and none at 8.61 Å", "energy_meV_per_magnetic_atom": -183}, {"order": "parallel spins", "energy_meV_per_magnetic_atom": 0}]}, "ground_state": {"method": "r²SCAN+rVV10", "program": "dft", "energy_above_hull_meV_per_atom": 14}, "notes_on_the_results": {"notes": ["By their coarse meshes of k-points, the list's energies can be several meV off.", "Spins are opposed in 2/3 of the Np–Np pairs at 7.14 Å and in none at 8.61 Å. The spins form alternating (110) layers, 6.0 Å apart. With its spins parallel, the net moment is 4.00 μB per formula unit, which counts the spin outside the spheres too.", "This is the lowest state found from six collinear starts. The list's distances and energies, per Np, are from rougher runs with fewer k-points, on the structure relaxed from parallel spins. With the two compared states relaxed and with the full k-points, this state lies 184 meV per Np below parallel spins. The list leaves out further states, from −0.1 up.", "The ground state's band edges weren't searched for again with spin–orbit coupling, so its gap with that may be too wide."]}}